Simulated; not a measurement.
{"formula": "BeSnAs2", "space_group": "I-42d", "property": "point defect", "of": {"defect": "As on Sn's site"}, "method": {"name": "HSE06 supercell at one k-point, with the atoms held where r²SCAN left them after a search in PBEsol, and corrected for its size", "program": "VASP 6.6.1, with our DFT code for the band gap and the permittivities, our DFT code for the step to the valence-band top, and pydefect 0.10.1 for the correction", "known_error": "This sort of defect wasn't checked systematically, but donors' levels deeper than 0.1 eV were 0.3 eV from measured ones on average, and anion vacancies' 0.5 eV. Any check of this hybrid's levels against measurement, here or in the notes, used r²SCAN's step from the supercell's highest filled level to the valence-band top. None was repeated with the hybrid's own step, which is used here. That step is calculated in our DFT code, and is taken to be the same in VASP."}, "notes": ["Charges from +1 to −1 were calculated, in a supercell of 48 atoms whose images lie 10.5 Å apart. There, at one mean-value k-point, away from Γ, VASP relaxed seven defect structures with PBEsol, and then, with r²SCAN, the best at each charge that the defect held. A relaxation stops, often at its first step in the second functional, once it is predicted to gain under 4 meV more in the first or 8 meV in the second, and that gain is counted. One that runs out of steps may have up to 50 meV left. The size correction (after Kumagai and Oba) uses a static permittivity of 13.2 to 13.3 by axis.", "Only the nearest neighbours are listed, so longer bonds may be left out.", "The remaining notes are on the crystal's structure and ground state.", "With spin–orbit coupling a gap in r²SCAN is usually too narrow, so it needn't be nearer the real one than the gap without."], "values": {"host_band_gap_eV": 1.33, "stable_charges": [1, 0, -1], "transition_levels": [{"charges": "+1/0", "above_valence_band_eV": 0.64, "below_conduction_band_eV": 0.69}, {"charges": "0/-1", "above_valence_band_eV": 0.97, "below_conduction_band_eV": 0.37}]}, "structure": {"cell": {"a": 5.613, "c": 11.295}, "sites": [["Be", "4a", 0, 0, 0], ["Sn", "4b", 0, 0, 0.5], ["As", "8d", 0.1974, 0.25, 0.125]], "relaxed_in": "r²SCAN", "starting_structure": "a calculated one from the Materials Project"}, "ground_state": {"method": "r²SCAN", "program": "our DFT code", "energy_above_hull_meV_per_atom": 0, "magnetic_order": "none"}, "notes_on_the_results": {"notes": ["VASP then ran HSE06 on three of the defect's structures and on the perfect cell, with the atoms held. Those are the states that were stable in r²SCAN or might become so, and the hybrid hasn't tested any other charge. The valence-band top is the perfect cell's highest level, moved by HSE06's own step from its k-point to the true top, and the gap of 1.3 eV is HSE06's by our DFT code. These values leave out spin–orbit coupling, which narrows the ground state's gap by 0.11 eV. The step from the perfect cell's highest filled level to the valence-band top is 0.62 eV, by two HSE06 runs in our DFT code on r²SCAN's structures: the perfect supercell at its one k-point, and the crystal's own cell on a k-mesh. Having only one k-point shifts that level, usually downwards through the exact exchange, and counting the step from it cancels that error.", "As the Fermi level rises through the gap, the defect's charge goes from +1 to 0, then −1. (+1/0) lies 0.64 eV above the valence-band top and 0.69 eV below the conduction-band bottom. (0/−1) lies 0.97 eV above the valence-band top and 0.37 eV below the conduction-band bottom.", "Counting from the valence-band top, the study from r²SCAN's energies, in the same gap, has (+1/0) at 0.55 eV; (0/−1) at 0.90 eV. Not all of that study's levels are settled.", "At a charge of +1, it has 4 As at 2.50 Å, where Sn had 4 As at 2.62 Å. At a charge of 0, with one unpaired electron and 73% of the atoms' spin on five As, it has 4 As at 2.56 Å, where Sn had 4 As at 2.62 Å. At a charge of −1, it has 4 As at 2.60 to 2.64 Å, where Sn had 4 As at 2.62 Å.", "The remaining notes are on the crystal's structure and ground state.", "At its size, the gap in r²SCAN is typically 20 to 40% too narrow, by our tests, and can be under half the real one."]}, "run_times": {"this_property": ["Our DFT code, r²SCAN single point (8 atoms, 75 k-points): 9 s on 4 vCPUs (Intel Xeon Platinum 8375C).", "Our DFT code, HSE06 single point with band energies, 2 runs (8 atoms, 75 k-points, bands at 1 k-point): 29 s each on 16 vCPUs.", "Our DFT code, r²SCAN single point with band energies (8 atoms, 5×5×5 k-mesh, bands at 4 k-points): 6 s on 4 vCPUs (AMD EPYC).", "Our DFT code, r²SCAN DFPT Γ-point phonons, permittivity and Born charges with their ground state (8 atoms, 147 k-points, 8×8×8 k-mesh for the density and further k-points of its own for the field's response): 5.8 min on 4 vCPUs (Intel Xeon Platinum 8375C).", "pydefect, finite-size charge corrections, 10 runs: 2 to 3 s each on 4 vCPUs (AMD EPYC), summing to 25 s.", "Our DFT code, HSE06 single point of the perfect supercell for the step to the valence-band top (48 atoms, 1 k-point): 18 s on 16 vCPUs (Intel Xeon).", "Our DFT code, HSE06 single point with band edges for the step to the valence-band top (8 atoms, 125 k-points): 18 s on 16 vCPUs (Intel Xeon).", "Its runs, timed or not, include those on the perfect crystal, and the semilocal search for the defect's structures."]}}